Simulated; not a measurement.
{"formula": "V5Mn4Rh", "space_group": "P4/mmm", "property": "magnetic moments under pressure", "method": {"name": "r²SCAN, from cells of slightly less and more volume with the shape and atoms relaxed, at 0 K", "program": "dft", "known_error": "In our tests of r²SCAN on three strongly magnetic metals, the net moment's fall with pressure was within 12% of the measured one in two of them, but three times too small in YFe₂, and in 29 crystals whose d ln m/d ln V was 1 or more, another meta-GGA found no magnetic order in half, and typically differed by a factor of two in the rest."}, "notes": ["r²SCAN can give V, Cr or Mn moments that are too large, or that the real metal lacks, and may then make it far too soft. In one test, on ten metals in which a third or more of the atoms were of those elements and had at least 1 μB, three bulk moduli were 24 to 43% below the measured ones, and the rest within 18%.", "The remaining notes are on the crystal's structure and ground state.", "r²SCAN can give a metal moments that are too large, or that the real one lacks, and can choose the wrong order.", "r²SCAN's large moments on V made several metals' volumes over 5% too large in our tests."], "structure": {"cell": {"a": 2.981, "c": 15.083}, "sites": [["V", "1a", 0, 0, 0], ["V", "2g", 0, 0, 0.1981], ["V", "2g", 0, 0, 0.3948], ["Mn", "2h", 0.5, 0.5, 0.0987], ["Mn", "2h", 0.5, 0.5, 0.2957], ["Rh", "1d", 0.5, 0.5, 0.5]], "relaxed_in": "r²SCAN", "starting_structure": "a calculated one from the Alexandria database"}, "values": {"log_moment_slope_with_log_volume": 1.86, "hydrostatic_bulk_modulus_GPa": 108}, "ground_state": {"method": "r²SCAN", "program": "dft", "energy_above_hull_meV_per_atom": 35, "magnetic_order": "ferrimagnetic"}, "notes_on_the_results": {"notes": ["With 2% less and more volume (steps of 0.02 in ln V), and the shape and atoms relaxed, in the same magnetic order, the pressure changes by +2.25 and −2.07 GPa, which is a bulk modulus of 108 GPa. Each 1% of volume changes a by 0.33% and c by 0.33%.", "The integral of the spin density's size, which is 2.29 μB per atom, changes by −3.86% when squeezed and by +3.60% when stretched, so d ln m/d ln V is 1.86. The net moment changes by +0.097 and −0.088 μB per formula unit."]}, "run_times": {"this_property": ["r²SCAN relaxation in a fixed cell, 7 runs (10 atoms, 676 k-points, spin-polarised): from 16 s (1 step) to 34 s (4 steps) on 16 vCPUs (AMD EPYC), summing to 3.0 min."]}}